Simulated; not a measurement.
{"formula": "Cs2Na2CeSe4", "space_group": "C2/m", "property": "effective masses", "method": {"name": "r²SCAN+rVV10 without spin–orbit coupling or phonons, as the bare bands' conductivity masses, averaged over each edge's carriers at 300 K", "program": "The DFT code and BoltzTraP2 26.3.1"}, "notes": ["A carrier's mass is the harmonic mean over directions.", "The distance to the next band is the least at one k-point, among the states within 0.1 eV of the edge.", "A density-of-states mass gives the effective density of states at 300 K, and can lie under the conductivity mass where a band isn't parabolic.", "Values are capped at 50 mₑ. A heavier mass is only rough, and the interpolation's noise can make it far too light.", "Coordinates of k are in the reciprocal axes of the conventional cell.", "The remaining notes are on the crystal's structure and ground state.", "r²SCAN leaves the 4f electron of trivalent Ce at the Fermi level, which can make an insulator a metal. A partly filled 4f shell has several states in r²SCAN, and a calculation can end in one that is up to 0.1 eV per atom above the lowest."], "caution": "Some of these results are doubtful; see the notes after them.", "structure": {"cell": {"a": 16.5, "b": 4.493, "c": 8.273, "beta": 109.95}, "sites": [["Cs", "4i", 0.136, 0, 0.5619], ["Na", "4i", 0.3206, 0, 0.0245], ["Ce", "2a", 0, 0, 0], ["Se", "4i", 0.184, 0, 0.1707], ["Se", "4i", 0.4935, 0, 0.2247]], "relaxed_in": "r²SCAN+rVV10", "starting_structure": "a calculated one from the Alexandria database"}, "values": {"electron_mass_mₑ": "over 50", "electron_masses_by_direction_mₑ": {"along b": 23, "at 2° from c": "over 50", "at 2° from the normal to the bc plane": "over 50"}, "electron_density_of_states_mass_mₑ": 33, "effective_density_of_conduction_states_at_300_K_per_cm3": 4.7e+21, "conduction_bottom_at": "Γ", "distance_to_the_next_conduction_band_eV": 0.01, "hole_mass_mₑ": 2.4, "hole_masses_by_direction_mₑ": {"at 7° from a": 1.7, "along b": 1.9, "at 7° from the normal to the ab plane": 6.9}, "hole_density_of_states_mass_mₑ": 2.5, "effective_density_of_valence_states_at_300_K_per_cm3": 9.9e+19, "valence_top_at": "zone-boundary point k = (1, 0, −0.5)", "distance_to_the_next_valence_band_eV": 0.04}, "ground_state": {"method": "r²SCAN+rVV10", "program": "dft", "energy_above_hull_meV_per_atom": 32, "magnetic_order": "none"}, "notes_on_the_results": {"notes": ["The conduction band comes within 0.02 eV of its bottom at the zone-boundary point k = (1, 0, −0.5) too.", "Electrons, whose edge lies at Γ: 22.9 mₑ along b, 670 at 2° from c and 3100 at 2° from the normal to the bc plane, with a harmonic mean of 66. Their band comes within 0.02 eV of that edge at the zone-boundary point k = (1, 0, −0.5), where the gap counts as direct. Their density-of-states mass, with all bands and valleys, is 32.6 mₑ. At the edge's own wavevector, the next band lies 0.12 eV higher. Among the states within 0.1 eV of the edge, that vertical distance falls to about 0.01 eV.", "HSE06 puts the conduction bottom at zone-boundary point k = (0.5, 0.5, 0), so the electrons' masses may differ from these.", "With spin–orbit coupling the conduction bottom is at the zone-boundary point k = (0.5, 0.5, 0), so the electrons' masses may differ from these.", "The conduction band may be cerium's 4f, which r²SCAN misplaces.", "The remaining notes are on the crystal's structure and ground state.", "At its size, the gap in r²SCAN+rVV10 is typically 20 to 40% too narrow, by our tests, and can be under half the real one.", "Its Ce comes out tetravalent, with no moment, which is doubtful in a compound without N, O, F or Cl: in our tests Ce was trivalent in all 30 such compounds that had a gap and a measured structure, though most of their formulas ask for that. So the real crystal, if it exists, may have moments on Ce, and then a narrower gap or none, whatever the method's usual error."], "on_the_method": {"known_error": "We have no test on bands as narrow as its electrons', whose masses depend strongly on the functional, and whose real carriers often hop as small polarons."}}, "run_times": {"this_property": ["r²SCAN+rVV10 single point with band energies, 5 runs (9 atoms, 36 k-points): from 6 s (bands at 58 k-points) to 26 s (bands at 320 k-points) on 16 vCPUs, summing to 72 s.", "BoltzTraP2, band interpolation and Boltzmann transport (9 atoms, 12 bands, 579 irreducible k-points): 13 s on 4 vCPUs (AMD EPYC).", "Together these used 20 vCPU-minutes."]}}